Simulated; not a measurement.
{"formula": "C12H12Cl3FN4O3S", "space_group": "P1", "property": "refractive index and optical absorption", "method": {"name": "r²SCAN+rVV10 by independent particles, moved to HSE06's gap, without excitons, local fields, phonons or spin–orbit coupling", "program": "dft", "known_error": "In our tests on three crystals of molecules or rare-gas atoms the refractive index was 6 to 9% too high, partly because their relaxed cells are denser than the measured ones."}, "notes": ["Local fields, which are strong in a molecule or a molecular ion, would lower the index most along its bonds, and can halve the birefringence, though they hardly changed a carbonate's.", "The onsets rest on HSE06's gap, which is too narrow in such crystals, and leave out excitons, which lower a real edge and so take back much of that error, or reverse it. In our two tests, that gap lay 0.3 and 0.4 eV above the measured edge of absorption.", "Coordinates of k are in the reciprocal axes of the conventional cell.", "The remaining notes are on the crystal's structure and ground state.", "In a crystal of molecules, the gap in r²SCAN+rVV10 was typically 35 to 45% narrower than by G₀W₀ in our tests."], "values": {"refractive_index_at_long_wavelengths": 1.75, "electronic_permittivity": 3.05, "refractive_index_at_589_nm": 1.79, "refractive_index_at_589_nm_by_polarisation": {"at 44° from c": 1.65, "at 44° from b": 1.8, "at 47° from c": 1.9}, "birefringence_at_long_wavelengths": 0.217, "birefringence_at_589_nm": 0.247, "abbe_number": 23, "onset_of_direct_absorption_at_1_per_μm_eV": 4.4, "onset_above_band_gap_eV": 0.05, "onset_of_direct_absorption_at_10_per_μm_eV": 4.45, "direct_absorption_at_589_nm_per_μm": 0, "efficiency_of_an_ideal_solar_cell_0.5_μm_thick_by_direct_absorption_percent": 0.0}, "structure": {"cell": {"a": 7.49, "b": 8.109, "c": 13.691, "alpha": 73.94, "beta": 88.45, "gamma": 90.67}, "sites": [["C", "1a", 0, 0, 0], ["C", "1a", 0.0052, 0.4585, 0.8247], ["C", "1a", 0.0264, 0.3754, 0.1951], ["C", "1a", 0.0528, 0.1402, 0.9137], ["C", "1a", 0.1424, 0.0142, 0.7722], ["C", "1a", 0.1841, 0.1165, 0.8364], ["C", "1a", 0.2669, -0.0022, 0.6978], ["C", "1a", 0.2882, 0.7096, 0.2521], ["C", "1a", 0.3505, 0.1996, 0.8253], ["C", "1a", 0.3783, 0.4401, 0.5055], ["C", "1a", 0.4334, 0.0788, 0.6876], ["C", "1a", 0.4372, 0.5494, 0.5604], ["C", "1a", 0.4725, 0.1795, 0.7516], ["C", "1a", 0.493, 0.3908, 0.4368], ["C", "1a", 0.5518, 0.8291, 0.9745], ["C", "1a", 0.6113, 0.6127, 0.544], ["C", "1a", 0.668, 0.4573, 0.4201], ["C", "1a", 0.7256, 0.5703, 0.4738], ["C", "1a", 0.7914, 0.4182, 0.3436], ["C", "1a", 0.8064, 0.1703, 0.0599], ["C", "1a", 0.8376, 0.5521, 0.2527], ["C", "1a", 0.8449, 0.1055, 0.4401], ["C", "1a", 0.8725, 0.2646, 0.3537], ["C", "1a", 0.9711, 0.2929, 0.906], ["H", "1a", 0.0629, 0.1331, 0.2933], ["H", "1a", 0.0228, 0.7434, 0.0709], ["H", "1a", 0.1168, 0.5285, 0.846], ["H", "1a", 0.1558, 0.8175, 0.9627], ["H", "1a", 0.1597, 0.7084, 0.2175], ["H", "1a", 0.1869, 0.4478, 0.0688], ["H", "1a", 0.2078, 0.2334, 0.1396], ["H", "1a", 0.2822, 0.6268, 0.3297], ["H", "1a", 0.3922, 0.6687, 0.2071], ["H", "1a", 0.3488, 0.581, 0.616], ["H", "1a", 0.3841, 0.2798, 0.874], ["H", "1a", 0.4664, 0.8772, 0.026], ["H", "1a", 0.529, 0.0657, 0.6297], ["H", "1a", 0.5361, 0.9039, 0.896], ["H", "1a", 0.6246, 0.3087, 0.1165], ["H", "1a", 0.641, 0.0923, 0.1845], ["H", "1a", 0.6909, 0.8322, 0.9948], ["H", "1a", 0.6826, 0.7376, 0.2872], ["H", "1a", 0.7377, 0.0263, 0.4221], ["H", "1a", 0.7656, 0.4124, 0.9616], ["H", "1a", 0.8093, 0.8059, 0.1757], ["H", "1a", 0.8613, 0.6212, 0.4623], ["H", "1a", 0.886, 0.5369, 0.8163], ["H", "1a", 0.9681, 0.0327, 0.4528], ["O", "1a", 0.1951, 0.958, 0.3259], ["O", "1a", 0.3046, 0.612, 0.9573], ["O", "1a", 0.3174, 0.0315, 0.152], ["O", "1a", 0.5139, 0.9241, 0.2939], ["O", "1a", 0.5221, 0.5165, 0.0899], ["O", "1a", 0.612, 0.5607, 0.9118], ["N", "1a", 0.0664, 0.845, 0.0123], ["N", "1a", 0.1418, 0.347, 0.127], ["N", "1a", 0.69, 0.1949, 0.1287], ["N", "1a", 0.7715, 0.7078, 0.2379], ["N", "1a", 0.8474, 0.3059, 0.9776], ["N", "1a", 0.8816, 0.0188, 0.0714], ["N", "1a", 0.9496, 0.527, 0.18], ["N", "1a", 0.9893, 0.2447, 0.2805], ["S", "1a", 0.3321, 0.9212, 0.2563], ["S", "1a", 0.4935, 0.6137, 0.9844], ["Cl", "1a", 0.1589, 0.3682, 0.5224], ["Cl", "1a", 0.2132, 0.884, 0.6133], ["Cl", "1a", 0.4206, 0.2467, 0.3745], ["Cl", "1a", 0.6789, 0.2808, 0.7387], ["Cl", "1a", 0.691, 0.7416, 0.6155], ["Cl", "1a", 0.936, 0.914, 0.7819], ["F", "1a", 0.0472, 0.4305, 0.7315], ["F", "1a", 0.7968, 0.1458, 0.529]], "relaxed_in": "r²SCAN+rVV10", "starting_structure": "a measured one from the Crystallography Open Database"}, "ground_state": {"method": "r²SCAN+rVV10", "program": "dft", "energy_above_hull_meV_per_atom": 248, "magnetic_order": "none"}, "notes_on_the_results": {"notes": ["Every transition is moved up by 0.81 eV, which makes the least direct gap 4.40 eV, as in HSE06. The band gap in HSE06 is 4.35 eV, and without phonons nothing is absorbed between the two.", "The transition across r²SCAN+rVV10's least direct gap, at the zone-boundary point k = (0.5, 0, 0.5), is weak: its Kane energy 2|p|²/m is 0.27 eV, as a mean over polarisations. The first transition at that point whose mean Kane energy is 1 eV or more lies 0.64 eV higher. But absorption is strong just above that gap, so the transition across the least direct gap doesn't describe the edge.", "The polarisations' onsets lie close together: their spread, from where one reaches 1 per μm to where all do, is 0.04 eV.", "Up to 11 eV, the mean ε₂, smoothed by 0.1 eV, has peaks of 3.6 at 5.2 eV, 2.9 at 5.8 eV and 1.9 at 6.4 eV."]}, "run_times": {"this_property": ["HSE06 single point with band energies (72 atoms, 8 k-points, bands at 4 k-points): 1.9 min on 32 vCPUs (Intel Xeon).", "r²SCAN+rVV10 single point with independent-particle optics (72 atoms, 24 k-points, 317 bands, k·p interpolation between the k-points): 3.3 min on 16 vCPUs (Intel Xeon).", "r²SCAN+rVV10 single point with independent-particle optics (72 atoms, 24 k-points, 1 k-point for the optics, 113 empty bands): 99 s on 16 vCPUs (Intel Xeon).", "Together these used 2.4 vCPU-hours."]}}